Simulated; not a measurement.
{"title": "HF replacing OH on (*NH)₂(*O)Si(OH), on amorphous Si₂N₂O with 1.7 NH₂, 3.4 OH and 3.4 NH per nm², at site 1", "sort": "exchange of an end group", "process": "chemical etching, by neutral molecules or atoms in a vacuum, with no ions, light or solvent", "equation": "(*NH)₂(*O)Si(OH) + HF(g) → (*NH)₂(*O)SiF + H₂O(g)", "notation": "A star marks an atom that is bound to the rest of the solid, a dot a dangling bond, and (g) one molecule or atom in the gas.", "surface": "amorphous Si₂N₂O with 1.7 NH₂, 3.4 OH and 3.4 NH per nm². The values are those of this slab's site 1 alone, and a glass's other sites can differ widely, even with the same formula.", "molecules": ["HF, hydrogen fluoride"], "series": [{"series": "A molecule breaks one of a surface atom's bonds (the proton's relay: none; the surface: amorphous Si₂N₂O with 1.7 NH₂, 3.4 OH and 3.4 NH per nm²; the site: 1; the bond: to OH; the atom's end groups: (OH); the atom's bonds to the solid: 3)", "what_changes": "the etchant", "here": "HF"}, {"series": "A molecule breaks one of a surface atom's bonds (the etchant: HF; the surface: amorphous Si₂N₂O with 1.7 NH₂, 3.4 OH and 3.4 NH per nm²; the site: 1; the bond: to OH; the atom's end groups: (OH); the atom's bonds to the solid: 3)", "what_changes": "the proton's relay", "here": "none"}, {"series": "A molecule breaks one of a surface atom's bonds (the etchant: HF; the proton's relay: none; the atom's end groups: (OH); the atom's bonds to the solid: 3; the kind of bond: an end group's)", "what_changes": "the surface and its site", "here": "amorphous Si₂N₂O with 1.7 NH₂, 3.4 OH and 3.4 NH per nm²; site 1; (*NH)₂(*O)Si(OH); bond to OH"}], "method": {"slab": "The slab was cut from a glass that learned NEP potentials quenched from the melt, and that r²SCAN+rVV10 relaxed to zero stress. Its lower part is held, and the cut bonds there are capped with H. The learned PET-MAD-S 1.6 annealed both the glass and the slab's top, and r²SCAN+rVV10 then chose among several forms. For this record DFT relaxed all but the 43 held atoms of the slab's 115 (Si₃₅N₃₈H₂₄O₁₈), in a periodic cell of 10.92 by 10.79 Å at 90° (1.18 nm²) that is 25 Å high. The cell's sides and the held atoms' places were set beforehand, with our DFT code, another plane-wave PAW code.", "dft": "Plane-wave PAW DFT in VASP 6.6.1, with a cutoff of 500 eV, the Γ point alone, Gaussian smearing of 0.01 eV and a dipole correction. Each gas is one molecule in a box, at the same cutoff. The PAW datasets are VASP's F_GW_new, H_GW, N_GW_new, O_GW_new and Si, whose projectors are applied in real space on slabs. Structures were converged on r²SCAN+rVV10's own forces, to 0.03 eV/Å unless a doubt says otherwise, by our optimiser, in which a learned potential only chooses the next point. Each energy is then a single point from a fresh start, with its total moment held at a whole number. Where a closed shell on a slab had orbitals that polarise easily, or a narrow gap, a start with opposed moments was tried too, and a triplet if that won, if the gap was narrow or, in r²SCAN+rVV10, if one atom had filled and empty levels close together. A molecule with a small gap was tried at other total moments. Other methods began from r²SCAN+rVV10's moments, and on a slab kept an open shell's total. The lowest state is given, and that search can miss a lower one. The values in HSE06-D3(BJ), rev-vdW-DF2 and RPBE are such single points on r²SCAN+rVV10's structures, and not those methods' own minima or saddles. RPBE has no dispersion term, so can put a state that dispersion binds, as it does a large adsorbed molecule, far too high. Short launches in RPBE start each run, seed its spins, and print the charges of r²SCAN+rVV10's orbitals, which they then hold still. Their energies and forces, of which VASP can warn, aren't used. HSE06's exact exchange is on VASP's coarser grid (PRECFOCK = Fast), which by an estimate puts about 1% of such cases off by 0.02 to 0.05 eV, or over 10% of a small value.", "search": "Paths were searched with the potential PET-MAD (PET-MAD-S 1.6, learned from r²SCAN without spin), with D3(BJ) added. From 1 choice of reacting atoms it relaxed 163 poses with the bonds half made, tried to climb from 14 of them to saddles, and drove the bonds from 16 other starts, and found 11 paths, repeats included. 2 of the lowest paths were then tried in DFT. The record gives one that runs downhill from the gas if there is one, and otherwise the lowest, preferring those without side reactions. Each saddle has a negative curvature in DFT, and was followed down on both sides. A lower path, or another reaction altogether, may exist. Any barrier between the gas and the path's start wasn't searched for in DFT. Beside those counts, a second search from 27 new starts, with another learned potential, offered DFT one further path. The path that is given came from it. The lowest product was also sought by a second search, from new starts. Adsorbed forms were then sought again, by 113 relaxations on PET-MAD, this time also keeping those in which a proton passes to a base. Some began on the nearby NH₂ groups, which was only tried for hydrogen halides. DFT relaxed 1 of the new forms, which gave the adsorbed complex.", "zero_point_terms": "They are harmonic, from the vibrations of 10 atoms at and around the reacting bonds, with all the others held. DFT's are from central differences of 0.03 Å, which soften the turning of an X–H, so that a free H₂'s or HF's reads up to about 200i cm⁻¹. "}, "known_errors": ["Where 17 saddles from the same search were set against experiments, mostly for small molecules on silicon and metals, r²SCAN+rVV10's energy from the gas was off by 0.38 eV on average (70% of their mean size), and too low in 16. Against seven measured activation energies of eliminations from silanes, halodisilanes and germanes in the gas, r²SCAN+rVV10 with zero-point terms was off by 0.18 eV on average (8%), and missed our mark on the changes between like reactions (0.28 eV off, or about 100% of their mean size). On those molecules ωB97M-V (7%) and CCSD(T) (5%) met our marks. The highest step of one atom's removal didn't predict the measured activation energies of eight whole etches of Si and SiO₂, and missed our mark. Three of those, all by halogens or their atoms, had a stage for which no path to a stable product was found, and the other five were off by 0.8 eV on average (about 80%). These checks, and any counts of repeated searches, are from calculations in our DFT code, another code. The quickest 26 of 28 steps that were searched afresh in both codes had the same sort of outcome, though in one a search found only a part of the path. Their r²SCAN+rVV10 barriers and other energies differed by a mean 0.018 eV (under 2%), and by at most 0.05 eV but for two reaction energies (0.13 and 0.28 eV), whose searches probably found different products. The other 2 weren't compared.", "In a random 44 steps with a whole barrier, a harder search from another seed moved that by a mean 0.04 eV (3%), and lowered no highest saddle by over 0.05 eV, but in two it found only a barrier 0.3 or 0.5 eV (5 or 48%) higher. Of eight with a partial or stray path, it lowered one by 1.05 eV (75% of those barriers' mean). Of 11 with no barrier, it gave a saddle in one. ", "Energies are electronic ones, extrapolated to no smearing, with no zero-point, thermal or entropy terms and no spin–orbit coupling. They hold for this slab and coverage, and the slab's size wasn't varied for this case.", "A lower adsorbed form may still lie nearby. "], "doubts": ["This is one patch of 1.2 nm² of one glass, whose sites differ from each other and from other patches'. Its top has tetrahedra that share an edge, which may be unusually reactive."], "reacting_bonds": {"mechanism_searched": "The reacting Si atom gains F, and the O atom from which it parts gains H.", "site_and_mechanism": "directly", "bonds_to_form": ["Si82–F116", "O111–H117"], "bonds_to_break": ["F116–H117", "Si82–O111"]}, "outcome": "Two saddles were found on the path.", "values": [{"quantity": "barrier", "definition": "The energy of saddle 1 less that of the adsorbed complex. It's the path's largest rise from a minimum to a later saddle. The path itself starts 0.20 eV above the latter, and no barrier between those two was calculated.", "eV": {"r²SCAN+rVV10": 1.47, "HSE06-D3(BJ)": 1.57, "rev-vdW-DF2": 1.43, "RPBE": 1.58}, "agreement": "The slab's 3 methods with dispersion span 0.14 eV, or 10% of r²SCAN+rVV10's value.", "zero_point_term_to_add_eV": {"r²SCAN+rVV10": 0.0}}, {"quantity": "saddle's energy from the gas", "definition": "The energy of saddle 1 less that of the reactants apart. It's negative where the saddle lies below the gas's level.", "eV": {"r²SCAN+rVV10": 0.6, "HSE06-D3(BJ)": 0.77, "rev-vdW-DF2": 0.61, "RPBE": 1.1}, "agreement": "The slab's 3 methods with dispersion agree on the sign, and span 0.17 eV, or 28% of r²SCAN+rVV10's value. RPBE, without dispersion, has the same sign as r²SCAN+rVV10.", "zero_point_term_to_add_eV": {"r²SCAN+rVV10": 0.05}}, {"quantity": "reverse barrier", "definition": "The energy of saddle 1 less that of the path's end. It's the largest such rise on the way back from the path's end.", "eV": {"r²SCAN+rVV10": 1.33, "HSE06-D3(BJ)": 1.42, "rev-vdW-DF2": 1.26, "RPBE": 1.59}, "agreement": "The slab's 3 methods with dispersion span 0.16 eV, or 12% of r²SCAN+rVV10's value.", "zero_point_term_to_add_eV": {"r²SCAN+rVV10": -0.05}}, {"quantity": "adsorption energy", "definition": "The energy of the adsorbed complex less that of the reactants apart. It's negative where the gas binds, before it reacts. Only places near the reacting sites were searched.", "eV": {"r²SCAN+rVV10": -0.87, "HSE06-D3(BJ)": -0.8, "rev-vdW-DF2": -0.82, "RPBE": -0.48}, "agreement": "The slab's 3 methods with dispersion agree on the sign, and span 0.07 eV, or 8% of r²SCAN+rVV10's value. RPBE, without dispersion, has the same sign as r²SCAN+rVV10.", "zero_point_term_to_add_eV": {"r²SCAN+rVV10": 0.05}}, {"quantity": "reaction energy", "definition": "The energy of the products apart less that of the reactants apart. It's negative where the step releases energy. The surface after was relaxed from this path's end, and may not be in its lowest form.", "eV": {"r²SCAN+rVV10": -0.28, "HSE06-D3(BJ)": -0.24, "rev-vdW-DF2": -0.25, "RPBE": -0.38}, "agreement": "The slab's 3 methods with dispersion agree on the sign, and span 0.04 eV, or 14% of r²SCAN+rVV10's value. RPBE, without dispersion, has the same sign as r²SCAN+rVV10.", "zero_point_term_to_add_eV": {"r²SCAN+rVV10": 0.01}}, {"quantity": "reaction energy before anything leaves", "definition": "The energy of the path's end less that of the reactants apart.", "eV": {"r²SCAN+rVV10": -0.73, "HSE06-D3(BJ)": -0.65, "rev-vdW-DF2": -0.65, "RPBE": -0.49}, "agreement": "The slab's 3 methods with dispersion agree on the sign, and span 0.08 eV, or 11% of r²SCAN+rVV10's value. RPBE, without dispersion, has the same sign as r²SCAN+rVV10.", "zero_point_term_to_add_eV": {"r²SCAN+rVV10": 0.1}}, {"quantity": "desorption energy of what leaves", "definition": "The energy of the products apart less that of the path's end. It includes the surface's relaxation afterwards, and no barrier to it was searched for.", "eV": {"r²SCAN+rVV10": 0.45, "HSE06-D3(BJ)": 0.41, "rev-vdW-DF2": 0.41, "RPBE": 0.11}, "agreement": "The slab's 3 methods with dispersion agree on the sign, and span 0.04 eV, or 9% of r²SCAN+rVV10's value. RPBE, without dispersion, has the same sign as r²SCAN+rVV10.", "zero_point_term_to_add_eV": {"r²SCAN+rVV10": -0.09}}], "rate_constants": {"about": "log₁₀ of rates in s⁻¹ over one saddle at one site, by harmonic transition-state theory. Each takes its method's energies, and r²SCAN+rVV10's quantum vibrations of the atoms that the zero-point terms cover, with those under 50 cm⁻¹ raised to that. The spread is that of the methods with dispersion. It isn't the whole error, since tunnelling, other paths, anharmonic motion and the other atoms' entropy are left out. None is given where a barrier is too low for the theory, or from a molecule that the method binds by under 3kT. They haven't been checked against measurements, and aren't rates of growth or etching.", "tables": [{"of": "From the gas over saddle 1. It's for a free site and an ideal gas at 1 Torr, and holds while adsorbed molecules mostly desorb again. None is given where they would mostly fill the site.", "rates": [{"celsius": 250, "log10_per_second": {"r²SCAN+rVV10": -3.6, "HSE06-D3(BJ)": -5.3, "rev-vdW-DF2": -3.8, "RPBE": -8.5}, "spread_in_decades": 1.7}, {"celsius": 600, "log10_per_second": {"r²SCAN+rVV10": -1.2, "HSE06-D3(BJ)": -2.2, "rev-vdW-DF2": -1.3, "RPBE": -4.1}, "spread_in_decades": 1.0}]}, {"of": "From the adsorbed complex over saddle 1. The molecule can desorb instead, so this doesn't rank gases by how readily they react.", "rates": [{"celsius": 25, "log10_per_second": {"r²SCAN+rVV10": -12.6, "HSE06-D3(BJ)": -14.3, "rev-vdW-DF2": -11.9, "RPBE": -14.5}, "spread_in_decades": 2.4}, {"celsius": 250, "log10_per_second": {"r²SCAN+rVV10": -1.9, "HSE06-D3(BJ)": -2.8, "rev-vdW-DF2": -1.5, "RPBE": -2.9}, "spread_in_decades": 1.3}, {"celsius": 600, "log10_per_second": {"r²SCAN+rVV10": 3.8, "HSE06-D3(BJ)": 3.3, "rev-vdW-DF2": 4.1, "RPBE": 3.2}, "spread_in_decades": 0.8}]}, {"of": "Backwards from the path's end over saddle 1. The molecule can desorb instead, so this doesn't rank gases by how readily they react.", "rates": [{"celsius": 25, "log10_per_second": {"r²SCAN+rVV10": -9.7, "HSE06-D3(BJ)": -11.2, "rev-vdW-DF2": -8.6, "RPBE": null}, "spread_in_decades": 2.6}, {"celsius": 250, "log10_per_second": {"r²SCAN+rVV10": -0.6, "HSE06-D3(BJ)": -1.5, "rev-vdW-DF2": 0.0, "RPBE": null}, "spread_in_decades": 1.5}, {"celsius": 600, "log10_per_second": {"r²SCAN+rVV10": 4.2, "HSE06-D3(BJ)": 3.7, "rev-vdW-DF2": 4.6, "RPBE": null}, "spread_in_decades": 0.9}]}]}, "notes": ["A separate search over sites and conformers found no product of this equation alone that lies more than 0.05 eV below this path's."], "states": {"about": "All of these are r²SCAN+rVV10's, unless a key names another method. An atom's number is its place in the cell, and a bonded neighbour is any atom within about 1.3 times the sum of the covalent radii, which at a saddle can be a mere contact. Energies count from the surface before the step, with any arriving gas far away. An imaginary wavenumber is from DFT's curvature along a direction that the optimiser's model gave, so its size is roughly a lower limit. Stiff vibrations are the harmonic ones above 1300 cm⁻¹, of the atoms around the reacting bonds alone. A slab's gap and edges are those of the whole thin slab at its k-points, surface states and underside included, so they aren't the material's own. Where a molecule has no bound empty level, its LUMO is a state of its box. The dipole is the whole cell's, and is positive where its positive end is on top. Bader's charges are from VASP's smooth valence density, in basins that critic2 found, and in tests lay up to 0.23 e from those of our DFT code (about 6% of Si's, and 10% of H's). ", "in_order": [{"state": "the surface before the step", "is": "a minimum", "lengths_Å": {"Si82–O111": 1.62}, "stiff_vibrations_per_cm": [3524, 3574, 3582], "bonded_neighbours_Å": {"Si82": "O111 1.62, O69 1.66, N85 1.70, N81 1.73", "O111": "H112 0.97, Si82 1.62"}, "bader_charges_e": {"Si82": 3.17, "O111": -1.5}, "gap_eV": {"r²SCAN+rVV10": 4.44, "HSE06-D3(BJ)": 5.19}, "band_edges_from_the_vacuum_eV": {"r²SCAN+rVV10": {"highest_filled": -5.58, "lowest_empty": -1.14}, "HSE06-D3(BJ)": {"highest_filled": -6.25, "lowest_empty": -1.06}}, "dipole_e_Å": -0.11}, {"state": "the arriving gas", "is": "a molecule of HF", "lengths_Å": {"F116–H117": 0.92}, "stiff_vibrations_per_cm": [4055], "bonded_neighbours_Å": {"F116": "H117 0.92", "H117": "F116 0.92"}, "bader_charges_e": {"F116": -0.77, "H117": 0.77}, "homo_lumo_gap_eV": {"r²SCAN+rVV10": 9.72, "HSE06-D3(BJ)": 10.73}}, {"state": "the adsorbed complex", "is": "a minimum off the path, the lowest that was found with the gas whole, which may lie at another site", "energy_eV": -0.87, "lengths_Å": {"F116–H117": 1.05, "H117–N106": 1.42, "F116–H110": 1.67}, "stiff_vibrations_per_cm": [1900, 3519, 3586, 3624], "bonded_neighbours_Å": {"N106": "H107 1.02, H108 1.02, Si76 1.75", "H110": "O109 0.98", "F116": "H117 1.05", "H117": "F116 1.05"}, "bader_charges_e": {"N106": -1.59, "H110": 0.71, "F116": -0.81, "H117": 0.69, "sum over the atoms from the gas": -0.12}, "gap_eV": {"r²SCAN+rVV10": 4.46, "HSE06-D3(BJ)": 5.26}, "dipole_e_Å": -0.29}, {"state": "the path's start", "is": "a minimum", "energy_eV": -0.67, "lengths_Å": {"Si82–F116": 3.51, "O111–H117": 1.61, "F116–H117": 0.96, "Si82–O111": 1.65}, "stiff_vibrations_per_cm": [3195, 3373, 3518, 3569], "bonded_neighbours_Å": {"Si82": "O69 1.65, O111 1.65, N85 1.69, N81 1.72", "O111": "H112 0.99, Si82 1.65", "F116": "H117 0.96", "H117": "F116 0.96"}, "bader_charges_e": {"Si82": 3.17, "O111": -1.48, "F116": -0.82, "H117": 0.76, "sum over the atoms from the gas": -0.05}, "gap_eV": {"r²SCAN+rVV10": 4.48, "HSE06-D3(BJ)": 5.27}, "dipole_e_Å": -0.19}, {"state": "saddle 1", "is": "a saddle", "energy_eV": 0.6, "lengths_Å": {"Si82–F116": 2.08, "O111–H117": 1.08, "F116–H117": 1.32, "Si82–O111": 1.79}, "angles_deg": {"H117–F116–Si82": 71, "O111–Si82–F116": 69, "F116–H117–O111": 132, "Si82–O111–H117": 88}, "imaginary_wavenumber_per_cm": 430, "stiff_vibrations_per_cm": [1358, 2304, 3354, 3580, 3603], "bonded_neighbours_Å": {"Si82": "O69 1.65, O111 1.79, N85 1.69, N81 1.75, F116 2.08", "O111": "H112 0.99, H117 1.08, Si82 1.79", "F116": "Si82 2.08", "H117": "O111 1.08"}, "bader_charges_e": {"Si82": 3.17, "O111": -1.44, "F116": -0.82, "H117": 0.7}, "gap_eV": {"r²SCAN+rVV10": 4.39, "HSE06-D3(BJ)": 5.12}, "dipole_e_Å": -0.04}, {"state": "intermediate 1", "is": "a minimum", "energy_eV": 0.26, "lengths_Å": {"Si82–F116": 1.69, "O111–H117": 0.97, "F116–H117": 1.91, "Si82–O111": 1.99}}, {"state": "saddle 2", "is": "a saddle", "energy_eV": 0.27, "lengths_Å": {"Si82–F116": 1.66, "O111–H117": 0.97, "F116–H117": 1.93, "Si82–O111": 2.17}, "angles_deg": {"H117–F116–Si82": 89, "O111–Si82–F116": 72, "F116–H117–O111": 99, "Si82–O111–H117": 100}, "stiff_vibrations_per_cm": [1657, 3143, 3590, 3616, 3761], "bonded_neighbours_Å": {"Si82": "O69 1.66, O111 2.17, F116 1.66, N85 1.71, N81 1.77", "O111": "H117 0.97, H112 1.00, Si82 2.17", "F116": "Si82 1.66", "H117": "O111 0.97"}, "bader_charges_e": {"Si82": 3.18, "O111": -1.34, "F116": -0.86, "H117": 0.65}, "gap_eV": {"r²SCAN+rVV10": 4.33, "HSE06-D3(BJ)": 5.02}, "dipole_e_Å": 0.02}, {"state": "the path's end", "is": "a minimum", "energy_eV": -0.73, "lengths_Å": {"Si82–F116": 1.6, "O111–H117": 0.96, "F116–H117": 2.28, "Si82–O111": 3.6}, "stiff_vibrations_per_cm": [1657, 3440, 3521, 3616, 3806], "bonded_neighbours_Å": {"Si82": "F116 1.60, O69 1.64, N85 1.70, N81 1.70", "O111": "H117 0.96, H112 0.97", "F116": "Si82 1.60", "H117": "O111 0.96"}, "bader_charges_e": {"Si82": 3.19, "O111": -1.31, "F116": -0.86, "H117": 0.64}, "gap_eV": {"r²SCAN+rVV10": 4.4, "HSE06-D3(BJ)": 5.13}, "dipole_e_Å": -0.06}, {"state": "the surface after the step", "is": "a minimum", "lengths_Å": {"Si82–F116": 1.59}, "stiff_vibrations_per_cm": [3520, 3565], "bonded_neighbours_Å": {"Si82": "F116 1.59, O69 1.64, N85 1.69, N81 1.71", "F116": "Si82 1.59"}, "bader_charges_e": {"Si82": 3.19, "F116": -0.85}, "gap_eV": {"r²SCAN+rVV10": 4.44, "HSE06-D3(BJ)": 5.19}, "band_edges_from_the_vacuum_eV": {"r²SCAN+rVV10": {"highest_filled": -5.53, "lowest_empty": -1.09}, "HSE06-D3(BJ)": {"highest_filled": -6.2, "lowest_empty": -1.01}}, "dipole_e_Å": -0.07}, {"state": "the leaving gas", "is": "a molecule of H₂O", "lengths_Å": {"O111–H117": 0.96}, "stiff_vibrations_per_cm": [1629, 3779, 3882], "bonded_neighbours_Å": {"O111": "H112 0.96, H117 0.96", "H117": "O111 0.96"}, "bader_charges_e": {"O111": -1.23, "H117": 0.61}, "homo_lumo_gap_eV": {"r²SCAN+rVV10": 7.2, "HSE06-D3(BJ)": 7.95}}]}, "structures": {"about": "Positions in Å of the reacting groups and the atoms that hold them, with the vacuum along +z. The minima and saddles are r²SCAN+rVV10's. The slab is periodic in its plane, so two bonded atoms may be printed a cell apart.", "the path's start": "O69 3.17 4.84 14.06; N81 0.61 4.56 15.16; Si82 2.24 5.04 15.42; N85 2.35 6.69 15.78; O111 2.93 4.18 16.65; H112 3.32 3.34 16.32; F116 5.24 5.11 17.26; H117 4.33 4.83 17.10", "saddle 1": "O69 3.16 4.78 14.10; N81 0.65 4.59 15.12; Si82 2.30 5.00 15.50; N85 2.21 6.65 15.84; O111 2.42 3.71 16.73; H112 2.32 2.78 16.42; F116 4.13 5.07 16.49; H117 3.44 4.02 16.90", "saddle 2": "O69 3.22 4.77 14.20; N81 0.69 4.61 15.18; Si82 2.36 5.03 15.60; N85 2.24 6.72 15.77; O111 2.11 3.21 16.76; H112 2.05 2.31 16.35; F116 3.58 4.96 16.73; H117 2.94 3.21 17.24", "the path's end": "O69 3.21 4.81 14.15; N81 0.63 4.55 15.12; Si82 2.22 5.04 15.44; N85 2.36 6.70 15.77; O111 0.02 3.39 17.76; H112 -0.17 2.45 17.60; F116 2.72 4.24 16.73; H117 0.97 3.42 17.94"}, "run_times": ["search for the step's paths with the learned potential PET-MAD and D3(BJ) (117 atoms): 2,964 s on 16 vCPUs (AMD EPYC).", "starts for a second search with the learned potential PET-MAD and D3(BJ) (117 atoms): 407 s on 8 vCPUs (AMD EPYC).", "searches for saddles and their ends with a learned potential, and not DFT (117 atoms): 73 s on one shared H100.", "single points on a second search's paths with the learned potential PET-MAD and D3(BJ) (117 atoms): 99 s on 4 vCPUs (AMD EPYC).", "r²SCAN+rVV10 relaxation in VASP, with the learned potential PET-MAD choosing the steps, 10 runs (114 to 117 atoms): 181 to 832 s each on 32 vCPUs (AMD EPYC, Intel Xeon).", "r²SCAN+rVV10 single point in VASP, after a rough start in RPBE, 14 runs (114 to 117 atoms): 156 to 381 s each on 32 vCPUs (AMD EPYC, Intel Xeon).", "r²SCAN+rVV10 relaxation of a molecule in VASP, with the learned potential PET-MAD choosing the steps, 2 runs (2 to 3 atoms): 92 to 112 s each on 8 vCPUs (AMD EPYC).", "r²SCAN+rVV10 single point of a molecule in VASP, after a rough start in RPBE, 2 runs (2 to 3 atoms): 89 to 94 s each on 8 vCPUs (AMD EPYC).", "r²SCAN+rVV10 search for saddles and their ends in VASP, with the learned potential PET-MAD choosing the steps (117 atoms): 4,868 s on 32 vCPUs (AMD EPYC).", "search for the lowest product with the learned potential PET-MAD and D3(BJ) (117 atoms): 263 s on 16 vCPUs (AMD EPYC).", "first guesses at the step's saddles with the learned potential PET-MAD and D3(BJ) (117 atoms): 427 s on 16 vCPUs (AMD EPYC).", "relaxations with a learned potential, and not DFT (114 atoms): 20 s on one shared H100.", "checks of the proposed structures with the learned potential PET-MAD and D3(BJ) (117 atoms): 44 s on 8 vCPUs (Intel Xeon).", "rev-vdW-DF2 single point of a molecule in VASP, after a rough start in RPBE, 2 runs (2 to 3 atoms): 20 to 34 s each on 8 vCPUs (AMD EPYC, Intel Xeon).", "RPBE single point of a molecule in VASP, after a rough start in RPBE, 2 runs (2 to 3 atoms): 10 to 20 s each on 8 vCPUs (AMD EPYC, Intel Xeon).", "HSE06-D3(BJ) single point of a molecule in VASP, after a rough start in RPBE, 2 runs (2 to 3 atoms): 23 to 30 s each on 8 vCPUs (AMD EPYC).", "rev-vdW-DF2 single point in VASP, after a rough start in RPBE, 7 runs (114 to 117 atoms): 158 to 210 s each on 16 vCPUs (AMD EPYC).", "RPBE single point in VASP, after a rough start in RPBE, 7 runs (114 to 117 atoms): 128 to 223 s each on 16 vCPUs (AMD EPYC, Intel Xeon).", "HSE06-D3(BJ) single point in VASP, after a rough start in RPBE, 7 runs (114 to 117 atoms): 234 to 360 s each on 32 vCPUs (AMD EPYC, Intel Xeon).", "r²SCAN+rVV10 force constants by finite differences in VASP, 7 runs (114 to 117 atoms): 3,004 to 5,012 s each on 32 vCPUs (AMD EPYC, Intel Xeon).", "r²SCAN+rVV10 force constants by finite differences in VASP, 2 runs (2 to 3 atoms): 263 to 385 s each on 8 vCPUs (AMD EPYC).", "search for adsorbed complexes with the learned potential PET-MAD and D3(BJ) (117 atoms): 1,000 s on 16 vCPUs (AMD EPYC)."]}